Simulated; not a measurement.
{"formula": "K2BeSiSe4", "space_group": "Fddd", "property": "refractive index and optical absorption", "method": {"name": "r²SCAN+rVV10 by independent particles, moved to HSE06's gap, without excitons, local fields, phonons or spin–orbit coupling", "program": "dft", "known_error": "In our tests on 54 crystals with direct gaps over 1.2 eV, it missed the refractive index measured below the gap by 3% on average, while Abbe numbers were about a quarter too high, and absorption near the edge was often only half the measured."}, "notes": ["The onsets share the error of HSE06's gap. In our tests on 150 semiconductors to which it gave 1 to 4 eV, HSE06 missed the measured gap by 0.3 eV on average, and was up to about 1 eV too narrow in ionic ones.", "Coordinates of k are in the reciprocal axes of the conventional cell.", "The remaining notes are on the crystal's structure and ground state.", "The gap in r²SCAN+rVV10 is typically 20 to 30% too narrow, by our tests."], "structure": {"origin_choice": 2, "cell": {"a": 5.635, "b": 13.182, "c": 23.44}, "sites": [["K", "16g", 0.125, 0.125, 0.306], ["Be", "8a", 0.125, 0.125, 0.125], ["Si", "8b", 0.125, 0.125, 0.625], ["Se", "32h", 0.1239, 0.2796, 0.428]], "relaxed_in": "r²SCAN+rVV10", "starting_structure": "a calculated one from the Alexandria database"}, "values": {"refractive_index_at_long_wavelengths": 2.08, "electronic_permittivity": 4.32, "refractive_index_at_589_nm": 2.15, "refractive_index_at_589_nm_by_polarisation": {"along a": 2.23, "along b": 2.13, "along c": 2.1}, "birefringence_at_long_wavelengths": 0.111, "birefringence_at_589_nm": 0.123, "abbe_number": 20, "onset_of_direct_absorption_at_1_per_μm_eV": 3.6, "onset_above_band_gap_eV": 0.5, "onset_of_direct_absorption_at_10_per_μm_eV": 4.48, "direct_absorption_at_589_nm_per_μm": 0, "efficiency_of_an_ideal_solar_cell_0.5_μm_thick_by_direct_absorption_percent": 0.9}, "ground_state": {"method": "r²SCAN+rVV10", "program": "dft", "energy_above_hull_meV_per_atom": 34, "magnetic_order": "none"}, "notes_on_the_results": {"notes": ["Every transition is moved up by 0.57 eV, which makes the least direct gap 3.28 eV, as in HSE06. The band gap in HSE06 is 3.10 eV, and without phonons nothing is absorbed between the two.", "The transition across r²SCAN+rVV10's least direct gap, at a point near k = (0.52, 0.1, 0), is forbidden or nearly so: its Kane energy 2|p|²/m is under 0.01 eV. The first transition at that point whose mean Kane energy is 1 eV or more lies 2.07 eV higher.", "Direct absorption that is under 1 per μm, but can still matter in a thick piece, begins at the least direct gap of 3.28 eV.", "Some polarisation reaches 1 per μm at 3.52 eV, and at 3.65 eV all of them do, a spread of 0.13 eV. By axis, it is first reached at 3.65 eV along a, 3.52 eV along b and 3.65 eV along c.", "Up to 10 eV, the mean ε₂, smoothed by 0.1 eV, has a peak of 9.4 at 7.2 eV.", "Sunlight (AM1.5G) offers 1.3 mA/cm² above the band gap of 3.10 eV, of which a film 500 nm thick on a mirror, with no reflection at its front, absorbs 0.4 by direct transitions. With only the radiative loss of a perfect absorber with that gap, a film's efficiency would be 0.9%."]}, "run_times": {"this_property": ["HSE06 single point with band energies (16 atoms, 30 k-points, bands at 6 k-points): 21 s on 16 vCPUs (AMD EPYC).", "r²SCAN+rVV10 single point with independent-particle optics (16 atoms, 48 k-points, 24-point k-mesh for the optics, 166 bands, k·p interpolation between the k-points): 1.9 min on 4 vCPUs (Intel Xeon).", "r²SCAN+rVV10 single point with independent-particle optics (16 atoms, 48 k-points, 1 k-point for the optics, 34 empty bands): 52 s on 4 vCPUs (Intel Xeon).", "Together these used 17 vCPU-minutes."]}}